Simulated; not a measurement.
{"formula": "C11H20Cl3NO3", "space_group": "P2_1", "property": "relaxed structure and formation energy", "method": {"name": "r²SCAN+rVV10", "program": "dft", "known_error": "On molecular and organic crystals with hydrogen in our tests, none with a Hubbard U, it put 14 formation energies 0.1 eV per atom below their measured enthalpies, and made volumes 5% too small, on average. Its competing phases and elements may have used any of our builds. Put on one zero, their energies agreed within 0.13 meV per atom in nine of ten, but about one magnetic run in fifty ended in another state."}, "notes": ["The hull is built from a list of measured and predicted phases of these elements, in the same method. Most of those were relaxed by a learned potential and then loosely by DFT, which in a few left the potential's cell as it was.", "The formation energy leaves out zero-point energy, which matters with so much hydrogen, and in our tests those of compounds rich in N–H bonds lay 0.06 to 0.19 eV per atom below their measured enthalpies.", "The cohesive energy is relative to free atoms, and not to free molecules.", "An organic compound can lie far above the hull and still keep, since its bonds change only over high barriers.", "The groups are judged by their atoms' distances, and leave out bonds to metals.", "A label such as C1 counts that element's sites, in the structure's order.", "The formation energy is relative to graphite, H₂ molecules, O₂ molecules, N₂ molecules and Cl₂ molecules.", "Our list of phases has no other structure of this formula, so none was compared.", "In a crystal of molecules, the gap in r²SCAN+rVV10 was typically 35 to 45% narrower than by G₀W₀ in our tests."], "structure": {"cell": {"a": 6.316, "b": 14.17, "c": 8.105, "beta": 95.5}, "sites": [["C", "2a", 0.006, 0, 0.4322], ["C", "2a", 0.0156, 0.5369, 0.0408], ["C", "2a", 0.038, 0.4637, 0.7452], ["C", "2a", 0.051, 0.132, 0.8921], ["C", "2a", 0.1277, 0.8709, 0.0309], ["C", "2a", 0.1316, 0.8931, 0.2145], ["C", "2a", 0.1506, 0.9614, 0.9322], ["C", "2a", 0.2371, 0.5128, 0.1212], ["C", "2a", 0.2612, 0.422, 0.7675], ["C", "2a", 0.4287, 0.2416, 0.4062], ["C", "2a", 0.4819, 0.6713, 0.7215], ["H", "2a", -0.0023, 0.9406, 0.5169], ["H", "2a", 0.0219, 0.3354, 0.0127], ["H", "2a", 0.0701, 0.6855, 0.0919], ["H", "2a", 0.0667, 0.1252, 0.7596], ["H", "2a", 0.1131, 0.5522, 0.5402], ["H", "2a", 0.1105, 0.8283, 0.2842], ["H", "2a", 0.1251, 0.0813, 0.1863], ["H", "2a", 0.1373, 0.5978, 0.831], ["H", "2a", 0.1415, 0.9455, 0.7997], ["H", "2a", 0.1636, 0.0321, 0.4527], ["H", "2a", 0.204, 0.1551, 0.9529], ["H", "2a", 0.2364, 0.5198, 0.2551], ["H", "2a", 0.2895, 0.9207, 0.256], ["H", "2a", 0.2885, 0.4415, 0.0961], ["H", "2a", 0.2788, 0.3754, 0.6626], ["H", "2a", 0.294, 0.3797, 0.8789], ["H", "2a", 0.3093, 0.9899, 0.9687], ["H", "2a", 0.2828, 0.7785, 0.9065], ["H", "2a", 0.3545, 0.5624, 0.0806], ["H", "2a", 0.3817, 0.4772, 0.7673], ["O", "2a", 0.3015, 0.8092, 0.0143], ["O", "2a", 0.2943, 0.6867, 0.7504], ["O", "2a", 0.3987, 0.1064, 0.2269], ["N", "2a", 0.0188, 0.5499, 0.8551], ["Cl", "2a", 0.1468, 0.2509, 0.3745], ["Cl", "2a", 0.4575, 0.8558, 0.6054], ["Cl", "2a", 0.4966, 0.6921, 0.3933]], "relaxed_in": "r²SCAN+rVV10", "before_relaxation": {"source": "a measured one from the Crystallography Open Database", "space_group": "P2_1", "cell": {"a": 6.347, "b": 14.45, "c": 8.217, "beta": 95.19}, "sites": [["C", "2a", 0.0076, 0, 0.4293], ["C", "2a", 0.0164, 0.536, 0.0384], ["C", "2a", 0.0392, 0.4646, 0.7449], ["C", "2a", 0.0521, 0.129, 0.895], ["C", "2a", 0.1235, 0.8727, 0.0324], ["C", "2a", 0.1286, 0.8947, 0.2135], ["C", "2a", 0.1475, 0.961, 0.9346], ["C", "2a", 0.2371, 0.5127, 0.1175], ["C", "2a", 0.2634, 0.4238, 0.7647], ["C", "2a", 0.43, 0.2393, 0.4015], ["C", "2a", 0.4828, 0.6706, 0.7249], ["H", "2a", 0.0003, 0.9485, 0.5061], ["H", "2a", 0.0124, 0.3412, 0.0055], ["H", "2a", 0.055, 0.676, 0.0877], ["H", "2a", 0.0676, 0.1232, 0.7779], ["H", "2a", 0.0971, 0.5471, 0.5481], ["H", "2a", 0.108, 0.8366, 0.2739], ["H", "2a", 0.11, 0.0771, 0.183], ["H", "2a", 0.127, 0.5907, 0.826], ["H", "2a", 0.1371, 0.9451, 0.817], ["H", "2a", 0.1495, 0.0273, 0.4419], ["H", "2a", 0.1878, 0.1474, 0.9523], ["H", "2a", 0.2391, 0.5186, 0.2364], ["H", "2a", 0.2701, 0.9193, 0.2515], ["H", "2a", 0.2734, 0.4491, 0.0896], ["H", "2a", 0.2809, 0.3804, 0.6752], ["H", "2a", 0.2851, 0.3911, 0.8694], ["H", "2a", 0.2905, 0.9867, 0.9638], ["H", "2a", 0.298, 0.7891, 0.915], ["H", "2a", 0.3405, 0.5554, 0.0772], ["H", "2a", 0.3673, 0.4738, 0.7621], ["O", "2a", 0.2973, 0.8117, 0.0162], ["O", "2a", 0.2976, 0.6853, 0.7564], ["O", "2a", 0.3968, 0.1075, 0.2253], ["N", "2a", 0.0197, 0.5491, 0.8544], ["Cl", "2a", 0.1514, 0.2504, 0.3712], ["Cl", "2a", 0.4554, 0.8508, 0.6094], ["Cl", "2a", 0.4992, 0.6924, 0.4014]]}}, "values": {"formation_energy_eV_per_atom": -0.346, "energy_above_hull_meV_per_atom": 174, "cohesive_energy_eV_per_atom": 4.26, "band_gap_eV": 4.37, "gap_is_direct": true, "least_direct_gap_eV": 4.37, "density_g_per_cm3": 1.47, "volume_Å3_per_atom": 9.5, "magnetic_order": "none", "covalent_groups_of_non_metals_per_formula_unit": {"C9H20NO": 1, "C2Cl3O2": 1}, "dimensions_of_bonding": 0, "is_polar": true, "nearest_neighbours_Å": {"H–O": 0.97, "H–N": 1.04, "C–H": 1.09, "C–O": 1.24, "C–C": 1.52, "C–N": 1.52, "C–Cl": 1.78}, "neighbours": {"C1, C4, C8 and C9": "3 H at 1.09 Å and 1 C at 1.52 to 1.53 Å", "C2 and C3": "1 N at 1.52 Å and 3 C at 1.52 to 1.53 Å", "C5": "1 H at 1.10 Å, 1 O at 1.42 Å and 2 C at 1.52 and 1.53 Å", "C6 and C7": "2 H at 1.09 Å (107 to 108° apart) and 2 C at 1.52 to 1.53 Å (C–C–C 114°)", "C10": "1 C at 1.58 Å and 3 Cl (2 at 1.78 and 1 at 1.79 Å)", "C11": "2 O at 1.24 and 1.25 Å (129° apart) and 1 C at 1.58 Å", "H1, H2, H3, H4, H5, H6, H9, H10, H11, H12, H13, H14, H15, H16, H17, H19 and H20": "1 C at 1.09 to 1.10 Å", "H7 and H8": "1 N at 1.04 Å, facing 1 O at 1.76 to 1.77 Å (N–H···O 163 to 166°)", "H18": "1 O at 0.97 Å, facing 1 O at 1.82 Å (O–H···O 159°)", "O1": "1 H at 0.97 Å and 1 C at 1.42 Å", "O2 and O3": "1 C at 1.24 to 1.25 Å", "N": "2 H at 1.04 Å (106° apart) and 2 C at 1.52 Å (C–N–C 119°)", "Cl1, Cl2 and Cl3": "1 C at 1.78 to 1.79 Å"}, "lowest_mixture_of_other_formulas": [{"formula": "CH4", "space_group": "I-43m", "share_of_atoms": 0.263, "formation_energy_eV_per_atom": -0.258, "structure_is_from": "the Materials Project"}, {"formula": "C", "share_of_atoms": 0.237}, {"formula": "(H3O)Cl", "space_group": "R3m", "share_of_atoms": 0.197, "formation_energy_eV_per_atom": -0.969, "structure_is_from": "the Materials Project"}, {"formula": "NH4Cl", "space_group": "P-43m", "share_of_atoms": 0.158, "formation_energy_eV_per_atom": -0.706, "structure_is_from": "the Materials Project"}, {"formula": "(H3O)Cl·2H2O", "space_group": "Cc", "share_of_atoms": 0.145, "formation_energy_eV_per_atom": -1.036, "structure_is_from": "the Materials Project"}], "energy_above_that_mixture_meV_per_atom": 174}, "measured": ["Measured at 113 K: a = 6.347 Å, b = 14.450 Å, c = 8.217 Å and β = 95.19° (Zhang et al., Acta Crystallographica E, 2008; COD 2217786). The relaxed volume is 3.8% smaller. In the measured cell, the relaxed fractional coordinates put every atom but H within 0.08 Å of its measured place, and every H within 0.20 Å. A measured place of H is often rough, above all where it was found with X-rays, which hardly see H and put it too near the atom that it is bonded to."], "notes_on_the_results": {"notes": ["DFT reaches this structure both by itself and after a learned potential has taken the relaxation's first steps. No distortion of lower symmetry was looked for, except any that an order of spins or orbitals brings, so the crystal may be unstable against one.", "The strongest bonds, judged by their lengths, form separate C₉H₂₀ON and C₂O₂Cl₃ groups, and the shortest contact between those is H–O at 1.76 Å. Between atoms other than H it is O–O at 2.75 Å.", "No moments survive from a start with parallel spins.", "The band gap is direct, at a point near k = (0.3, 0, −0.41). The valence bands are as high at Γ, to within 0.01 eV. Here k is in the reciprocal axes of the conventional cell."]}, "run_times": {"relaxation_and_ground_state": ["The learned potential PET-MAD, first guess at the structure, which DFT may not use (76 atoms): 46 s on 4 vCPUs (AMD EPYC).", "r²SCAN+rVV10 single point, 2 runs (76 atoms, spin-polarised): 14 s (12 k-points) and 33 s (18 k-points) on 16 vCPUs.", "r²SCAN+rVV10 relaxation, 3 runs (76 atoms): from 35 s (12 k-points, 11 steps) to 80 s (60 k-points, 2 steps) on 16 vCPUs, summing to 2.5 min.", "r²SCAN+rVV10 single point with band energies, 3 runs (76 atoms, 18 k-points): from 33 s (bands at 10 k-points) to 89 s (bands at 47 k-points) on 16 vCPUs (Intel Xeon), summing to 2.8 min.", "Together these used 1.7 vCPU-hours."]}}